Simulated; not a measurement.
{"property": "adsorption energy", "adsorbate": "N2", "adsorbate_name": "nitrogen", "adsorbate_formula": "N2", "surface": "a free sheet of graphene", "series": ["Adsorption of light diatomic gases on a free sheet of graphene, changing the molecule", "Adsorption of N2 on layered materials, changing the material"], "definition": "The energy of the slab with one adsorbate, less those of the relaxed clean slab and the free adsorbate, so that a negative one means binding. It has no zero-point, thermal or spin–orbit term.", "method": "Plane-wave PAW DFT, with a dipole correction and Gaussian smearing of 0.2 eV, extrapolated to none. r²SCAN+rVV10 relaxed the slabs at a cutoff of 570 eV with a shifted 3×3 mesh. rev-vdW-DF2 and RPBE-D3 are self-consistent single points on those structures, at 510 eV. D3 is the dftd3 library's, with zero damping for RPBE. The free adsorbate is in a box, at Γ with 0.01 eV of smearing. The DFT code's cutoffs are the middle of a smooth edge, and its single points have its search for lower electronic states. The slab's runs have no spin.", "slab": "The sheet has the bulk crystal's lattice, and one atom is held so that it can't drift. Its cell has 50 C, and one adsorbate on one side, which is 0.77 per nm².", "search": "The learned potential PET-MAD with D3 and another learned potential proposed poses from 208 starts and 24 further moves. DFT took a few steps in 4 trials, and went on to relax 4. The search was for the whole molecule, and didn't look for its reactions, whose products may lie much lower. Starts were put in contact, so a barrier may lie between the gas and a structure here.", "known_errors": "Against 9 measured energies of hydrocarbons, N₂ and CO on graphite or graphene, r²SCAN+rVV10 passed our check. It missed them by 0.01 eV on average (3% of their mean), and changes between like cases by 0.02 eV (7%). The other methods' errors in the energies were 6% in rev-vdW-DF2 and 6% in RPBE-D3. In 76 adsorptions of molecules on silicon and, less often, its oxide and nitride, mostly weak ones, the mean differences from our values corrected to CCSD(T) were 8% (0.05 eV) for r²SCAN+rVV10, 10% for rev-vdW-DF2, 12% for ωB97M-V, 15% for RPBE-D3 and 17% for HSE06-D3. In 70 random cases, two searches that were at least as thorough as this one differed by over 0.05 eV in five (by up to 1.2 eV, or about 50%), and in a sixth only one of them found a minimum with the molecule whole. So a lower structure is missed in a few per cent or more. In 25 cases, 1.3 to 2 times the area moved the energy by 0.02 eV on average (1%), and 0.19 at most. In 27 cases on nine crystalline faces, a slab half as thick again moved it by 0.01 eV on average (1%) and 0.08 at most, but on rutile TiO₂(110) the thickness moved it by up to 0.3 eV (12%).", "adsorption_energy_eV": {"r²SCAN+rVV10": -0.12, "rev-vdW-DF2": -0.11, "RPBE-D3": -0.12}, "agreement": "The 3 functionals agree on the sign. They span 0.01 eV, or 8% of r²SCAN+rVV10's value.", "in_r²SCAN+rVV10": {"geometry": {"about": "A bond here is a distance within 0.4 Å of the sum of two covalent radii, or 0.3 Å with H.", "binding": "No atom of it is within bonding distance of the surface, and it has no ordinary hydrogen bond.", "pair_that_comes_nearest_to_a_bond_ang": {"adsorbate N to surface C": 3.35}, "height_of_its_lowest_N_over_the_outermost_C_ang": 3.21, "its_most_changed_bonds_free_and_adsorbed_ang": {"N–N": [[1.092, 1.093]]}, "largest_move_in_the_slab_but_for_H_ang": {"C": 0.03}, "shortest_distance_to_its_periodic_images_ang": 11.18}, "parts_of_the_energy_eV": {"straining_the_slab": 0.0, "straining_the_adsorbate": 0.0, "joining_the_two_in_those_shapes": -0.12}, "rVV10's_term_within_the_whole_eV": -0.08, "bader_charges_e": {"net_on_the_adsorbate's_atoms": -0.01}, "dipole_of_the_free_adsorbate_debye": 0.0, "work_function_clean_and_covered_eV": [4.27, 4.28], "vibrations": {"about": "Harmonic and unscaled. The slab is fixed. Modes against the surface are rough, and those under 100 cm⁻¹ aren't listed.", "free_per_cm": [2430], "adsorbed_per_cm": [2422], "change_of_zero_point_energy_on_adsorption_eV": 0.01}, "structure": {"about": "In Å, from the slab's nearest atom, with z along the outward normal.", "cell_ang": [[12.274, 0.0, 0.0], [-6.137, 10.629, 0.0], [0.0, 0.0, 17.0]], "adsorbate": ["N -1.78 -0.71 3.22", "N -0.68 -0.66 3.22"], "nearest_atoms_of_the_slab": ["C 0.00 0.00 0.00", "C -2.46 -1.42 0.00", "C -2.46 0.00 0.00", "C 0.00 -1.42 0.00", "C -1.23 0.71 0.00", "C -1.23 -2.13 0.00", "C 1.23 0.71 0.01", "C -3.68 -2.13 0.01", "C -3.68 0.71 0.01", "C 1.23 -2.13 0.01"]}}, "orbital_levels_from_the_vacuum_eV": {"about": "An empty level within 1.2 eV of the vacuum is left out.", "r²SCAN+rVV10": {"free_adsorbate": {"highest_filled": -10.7, "lowest_empty": -1.54}}}, "runs_below": "They are those on the slab with its adsorbate, and any that ran out of memory. The references' had like inputs, and are left out with their warnings. The first steps were stopped after six on purpose, which the DFT code can call a failure.", "run_times": ["relaxations with a learned potential, and not DFT (52 atoms): 12 s on one shared H100.", "search for poses with the learned potential PET-MAD-S 1.6.0 and D3 (52 atoms): 490 s on 16 vCPUs (AMD EPYC).", "r²SCAN+rVV10 first steps from several poses in the DFT code (52 atoms): 249 s on 8 vCPUs (AMD EPYC).", "r²SCAN+rVV10 relaxation, 4 runs (52 atoms): 155 to 214 s each on 8 vCPUs (AMD EPYC, Intel Xeon).", "r²SCAN+rVV10 forces at displaced structures, for vibrations, in the DFT code (52 atoms): 410 s on 8 vCPUs (AMD EPYC).", "r²SCAN+rVV10 single point (52 atoms): 140 s on 8 vCPUs (Intel Xeon).", "rev-vdW-DF2 and RPBE single points (52 atoms): 89 s on 8 vCPUs (Intel Xeon)."]}